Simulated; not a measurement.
{"formula": "C12H13NO3RuSi", "space_group": "P-1", "property": "effective masses", "method": {"name": "r²SCAN+rVV10 without spin–orbit coupling or phonons, as the bare bands' conductivity masses, averaged over each edge's carriers at 300 K", "program": "The DFT code and BoltzTraP2 26.3.1"}, "notes": ["A carrier's mass is the harmonic mean over directions.", "The distance to the next band is the least at one k-point, among the states within 0.1 eV of the edge.", "A density-of-states mass gives the effective density of states at 300 K, and can lie under the conductivity mass where a band isn't parabolic.", "Coordinates of k are in the reciprocal axes of the conventional cell.", "The remaining notes are on the crystal's structure and ground state.", "In a crystal of molecules, the gap in r²SCAN+rVV10 was typically 35 to 45% narrower than by G₀W₀ in our tests."], "values": {"electron_mass_mₑ": 11, "electron_masses_by_direction_mₑ": {"at 12° from c": 6.4, "at 22° from [1−10]": 11, "at 18° from [11−1]": 39}, "electron_density_of_states_mass_mₑ": 7.5, "effective_density_of_conduction_states_at_300_K_per_cm3": 5.2e+20, "conduction_bottom_at": "zone-boundary point k = (0, 0, 0.5)", "distance_to_the_next_conduction_band_eV": 0.06, "hole_mass_mₑ": 13, "hole_masses_by_direction_mₑ": {"at 3° from c": 5.7, "at 23° from [11−1]": 28, "at 20° from [1−10]": 46}, "hole_density_of_states_mass_mₑ": 8.5, "effective_density_of_valence_states_at_300_K_per_cm3": 6.2e+20, "valence_top_at": "zone-boundary point k = (0.5, 0.5, 0.5)", "distance_to_the_next_valence_band_eV": 0.0}, "structure": {"cell": {"a": 8.592, "b": 9.296, "c": 9.347, "alpha": 69.95, "beta": 81.54, "gamma": 72.56}, "sites": [["N", "2i", 0.2028, 0.1864, 0.058], ["H", "2i", 0.041, 0.2624, 0.4238], ["H", "2i", 0.1303, 0.4123, 0.4233], ["H", "2i", 0.1094, 0.1365, 0.8939], ["H", "2i", 0.0885, 0.4, 0.7016], ["H", "2i", 0.1782, 0.6033, 0.7659], ["H", "2i", 0.1957, 0.2171, 0.5498], ["H", "2i", 0.2818, 0.5294, 0.0228], ["H", "2i", 0.3954, 0.9401, 0.4597], ["H", "2i", 0.4372, 0.4608, 0.23], ["H", "2i", 0.4068, 0.7139, 0.7713], ["H", "2i", 0.4417, 0.1831, 0.7297], ["H", "2i", 0.4902, 0.6802, 0.5973], ["H", "2i", 0.4777, -0.0096, 0.878], ["Ru", "2i", 0.222, 0.9513, 0.2243], ["Si", "2i", 0.3222, 0.2293, 0.2965], ["C", "2i", 0.0047, 0.0336, 0.3009], ["C", "2i", 0.1337, 0.375, 0.8121], ["C", "2i", 0.1543, 0.2867, 0.4347], ["C", "2i", 0.1458, 0.2266, 0.9194], ["C", "2i", 0.1834, 0.4868, 0.8479], ["C", "2i", 0.2261, 0.8598, 0.0695], ["C", "2i", 0.2419, 0.445, 0.9913], ["C", "2i", 0.2473, 0.7529, 0.3724], ["C", "2i", 0.2494, 0.2951, 0.0966], ["C", "2i", 0.3902, 0.0118, 0.3401], ["C", "2i", 0.4812, 0.9378, 0.2315], ["C", "2i", 0.4808, 0.333, 0.2882], ["O", "2i", 0.1248, 0.9176, 0.6524], ["O", "2i", 0.2288, 0.7985, -0.0197], ["O", "2i", 0.2645, 0.6295, 0.4632]], "relaxed_in": "r²SCAN+rVV10", "starting_structure": "a measured one from the Crystallography Open Database"}, "ground_state": {"method": "r²SCAN+rVV10", "program": "dft", "energy_above_hull_meV_per_atom": 320, "magnetic_order": "none"}, "notes_on_the_results": {"notes": ["The remaining notes are on the crystal's structure and ground state.", "Its volume ends 10% smaller than in the measured structure from which it began. The calculation leaves out thermal and zero-point expansion."], "on_the_method": {"known_error": "We have no test on crystals of molecules or on bands as narrow as its electrons' and holes', whose masses depend strongly on the functional, and whose real carriers often hop as small polarons."}}, "run_times": {"this_property": ["r²SCAN+rVV10 single point with band energies, 5 runs (62 atoms, 3×3×3 k-mesh): from 19 s (bands at 51 k-points) to 76 s (bands at 320 k-points) on 16 vCPUs, summing to 4.0 min.", "BoltzTraP2, band interpolation and Boltzmann transport (62 atoms, 6 bands, 342 irreducible k-points): 5 s on 4 vCPUs (AMD EPYC).", "Together these used 64 vCPU-minutes."]}}